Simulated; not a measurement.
{"formula": "Ca2NiF6", "space_group": "P4_2/mnm", "property": "effective masses", "method": {"name": "r²SCAN+U without spin–orbit coupling or phonons, as the bare bands' conductivity masses, averaged over each edge's carriers at 300 K", "program": "The DFT code and BoltzTraP2 26.3.1"}, "notes": ["A carrier's mass is the harmonic mean over directions.", "The distance to the next band is the least at one k-point, among the states within 0.1 eV of the edge.", "A density-of-states mass is that of one band with both spins which would hold as many carriers.", "The moments are held in their order, which a real crystal may have lost at 300 K. Another order, even of nearly the same energy, can halve or double a heavy mass.", "Values are capped at 50 mₑ. A heavier mass is only rough, and the interpolation's noise can make it far too light.", "These masses can depend strongly on the U, and with the same U two codes differed by a quarter in one of our tests. Real carriers in such a crystal may hop as small polarons, which are left out.", "The remaining notes are on the crystal's structure and ground state.", "In our tests on five chlorides and bromides, the gap in r²SCAN with a U was up to 1.5 eV too narrow. We have tested no fluoride, whose gap may be several eV too narrow.", "r²SCAN+U can choose the wrong magnetic order, or give one to a crystal that really has none."], "caution": "Some of these results are doubtful; see the notes after them.", "structure": {"cell": {"a": 5.008, "c": 10.138}, "sites": [["Ca", "4e", 0, 0, 0.334], ["Ni", "2a", 0, 0, 0], ["F", "4f", 0.2859, 0.2859, 0], ["F", "8j", 0.3141, 0.3141, 0.3476]], "relaxed_in": "r²SCAN+U (U = 2.4 eV on Ni)", "starting_structure": "a calculated one from the Alexandria database"}, "values": {"electron_mass_mₑ": 43, "electron_masses_by_direction_mₑ": {"in the ab plane": 32, "along c": "over 50"}, "electron_density_of_states_mass_mₑ": 20, "effective_density_of_conduction_states_at_300_K_per_cm3": 2.2e+21, "conduction_bottom_at": "Γ", "distance_to_the_next_conduction_band_of_its_spin_eV": 0.0, "distance_to_the_conduction_bottom_of_the_other_spin_eV": 0.63, "hole_mass_mₑ": 34, "hole_masses_by_direction_mₑ": {"in the ab plane": 24, "along c": "over 50"}, "hole_density_of_states_mass_mₑ": 17, "effective_density_of_valence_states_at_300_K_per_cm3": 1.7e+21, "valence_top_at": "M", "distance_to_the_next_valence_band_of_its_spin_eV": 0.0, "distance_to_the_valence_top_of_the_other_spin_eV": 0.25}, "ground_state": {"method": "r²SCAN+U", "program": "dft", "energy_above_hull_meV_per_atom": 71, "magnetic_order": "ferromagnetic", "kind_of_order_is_decided_in_this_method": false}, "notes_on_the_results": {"notes": ["Electrons, whose edge lies at Γ: 31.6 mₑ in the ab plane and 180 along c, with a harmonic mean of 43.4. Their density-of-states mass, that of one band with both spins which would hold as many carriers as all their valleys do, is 19.6 mₑ. At the edge's own wavevector, the next band of its spin lies 0.05 eV higher. Among the states within 0.1 eV of the edge, that vertical distance falls to zero. The other spin's edge lies about 0.63 eV higher.", "Holes, whose edge lies at M: 23.7 mₑ in the ab plane and 260 along c, with a harmonic mean of 34.0. Their density-of-states mass, that of one band with both spins which would hold as many carriers as all their valleys do, is 16.7 mₑ. Two bands of one spin meet at the edge. The other spin's edge lies about 0.25 eV lower.", "The remaining notes are on the crystal's structure and ground state.", "The magnetic order is undecided, since the lowest states are too close to rank with confidence.", "The gap depends on the order: in r²SCAN+U and on the same k-points, another state, with opposed spins and no net moment, has a gap that is 0.07 eV wider."], "on_the_method": {"known_error": "We have no test on magnets or on bands as narrow as its electrons' and holes', whose masses depend strongly on the functional and the U, and whose real carriers often hop as small polarons."}}, "run_times": {"this_property": ["r²SCAN+U single point with band energies, 4 runs (18 atoms, 144 k-points, spin-polarised): from 17 s (bands at 30 k-points) to 70 s (bands at 320 k-points) on 16 vCPUs (AMD EPYC), summing to 3.0 min.", "BoltzTraP2, band interpolation and Boltzmann transport (18 atoms, 14 bands, 123 irreducible k-points): 8 s on 4 vCPUs (AMD EPYC).", "Together these used 48 vCPU-minutes."]}}